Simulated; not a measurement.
{"formula": "GdMnGe2O7", "space_group": "Cmme", "property": "relaxed structure and formation energy", "method": {"name": "r²SCAN+U (U = 1.7 eV on Mn)", "program": "dft", "known_error": "On oxides and halides with a U in our tests, it missed measured formation enthalpies by 0.03 eV per atom and volumes by 1% on average. Its competing phases and elements may have used any of our builds. Put on one zero, their energies agreed within 0.13 meV per atom in nine of ten, but about one magnetic run in fifty ended in another state."}, "notes": ["A learned potential took the relaxation's first steps, and DFT finished it. No distortion of lower symmetry was looked for, except any that an order of spins or orbitals brings, so the crystal may be unstable against one.", "The hull is built from a list of measured and predicted phases of these elements, in the same method. Most of those were relaxed by a learned potential and then loosely by DFT, which in a few left the potential's cell as it was.", "The energies of the metals with a U, and of O₂, F₂ and Cl₂, each have a shift that is fitted to measured formation enthalpies.", "A label such as O1 counts that element's sites, in the structure's order.", "Our list of phases has no other structure of this formula, so none was compared.", "In our tests on oxides, the gap in r²SCAN with a U missed measured ones by 0.5 eV on average, and was about as often too wide as too narrow.", "r²SCAN+U can choose the wrong magnetic order, or give one to a crystal that really has none."], "caution": "Some of these results are doubtful; see the notes after them.", "structure": {"cell": {"a": 7.867, "b": 13.531, "c": 4.751}, "sites": [["Gd", "4a", 0.25, 0, 0], ["Mn", "4e", 0.25, 0.25, 0], ["Ge", "8m", 0, 0.137, 0.4802], ["O", "4g", 0, 0.25, 0.685], ["O", "8m", 0, 0.0468, 0.7391], ["O", "16o", 0.1726, 0.1459, 0.2421]], "relaxed_in": "r²SCAN+U (U = 1.7 eV on Mn)", "before_relaxation": {"source": "a calculated one from the Materials Project", "space_group": "Cmme", "cell": {"a": 7.975, "b": 13.665, "c": 4.813}, "sites": [["Gd", "4a", 0.25, 0, 0], ["Mn", "4e", 0.25, 0.25, 0], ["Ge", "8m", 0, 0.1365, 0.4801], ["O", "4g", 0, 0.25, 0.6855], ["O", "8m", 0, 0.0464, 0.7396], ["O", "16o", 0.1726, 0.1447, 0.2423]]}}, "values": {"formation_energy_eV_per_atom": -2.428, "energy_above_hull_meV_per_atom": 0, "band_gap_eV": 2.12, "gap_is_direct": false, "least_direct_gap_eV": 2.27, "density_g_per_cm3": 6.17, "volume_Å3_per_atom": 11.49, "magnetic_order": "antiferromagnetic", "kind_of_order_is_decided_in_this_method": false, "net_moment_μB_per_formula_unit": 0.0, "dimensions_of_bonding": 3, "is_polar": false, "nearest_neighbours_Å": {"Ge–O": 1.73, "Mn–O": 1.92, "Gd–O": 2.36}, "neighbours": {"Gd": "8 O (4 at 2.36 and 4 at 2.41 Å) [GdO₈ square antiprism]", "Mn": "6 O (4 at 1.92 and 2 at 2.47 Å)", "Ge": "4 O (1 at 1.73, 2 at 1.77 and 1 at 1.81 Å) [GeO₄ tetrahedron, angles 100 to 120°]", "O1": "2 Ge at 1.81 Å (115° apart) and 2 Mn at 2.47 Å", "O2": "1 Ge at 1.73 Å and 2 Gd at 2.41 Å", "O3": "1 Ge at 1.77 Å, 1 Mn at 1.92 Å (Ge–O–Mn 133°) and 1 Gd at 2.36 Å"}, "shortest_distances_of_other_pairs_Å": {"Ge–Ge": 3.06, "Mn–Ge": 3.38, "Gd–Mn": 3.38, "Gd–Ge": 3.54, "Gd–Gd": 3.93, "Mn–Mn": 3.93}, "lowest_mixture_of_other_formulas": [{"formula": "GdMn2Ge4O12", "space_group": "Cmme", "share_of_atoms": 0.432, "formation_energy_eV_per_atom": -2.239, "structure_is_by_analogy": true}, {"formula": "Gd2Ge2O7", "space_group": "P4_12_12", "share_of_atoms": 0.25, "formation_energy_eV_per_atom": -2.877, "structure_is_from": "OQMD"}, {"formula": "GdMn2O5", "space_group": "Pbam", "share_of_atoms": 0.182, "formation_energy_eV_per_atom": -2.637, "structure_is_from": "the Materials Project"}, {"formula": "GeO2", "space_group": "P4_2/mnm", "share_of_atoms": 0.136, "formation_energy_eV_per_atom": -1.917, "structure_is_from": "the Materials Project"}], "energy_above_that_mixture_meV_per_atom": -2}, "notes_on_the_results": {"notes": ["Through its 8 O, Gd shares edges with 2 Gd and 2 Mn, and corners with 8 Ge. Through its 6 O, Mn shares edges with 2 Gd, and corners with 2 Mn (Mn–O–Mn 105°) and 8 Ge. Through its 4 O, Ge shares corners with 4 Gd, 4 Mn and 1 Ge (Ge–O–Ge 115°).", "The formation energy is relative to ferromagnetic hcp Gd, Mn's fitted energy, diamond Ge and O₂'s fitted energy.", "The Gd₂Ge₂O₇ in the mixture lies 8 meV per atom below a measured form, which is in space group P1 (COD 1528084).", "The relaxed crystal is itself among the listed phases, one from the Materials Project, and the Materials Project or the COD lists a sample in its space group.", "The magnetic order is undecided, since the lowest states are too close to rank with confidence.", "Occupations of the d shells' natural orbitals, out of 1 for each spin, with U = 1.7 eV on Mn: Mn, majority 1.00 × 2, 0.99, 0.98, 0.44 and minority 0.25, 0.10, 0.09, 0.08, 0.06.", "The electrons with a U may settle in several states, and this is the lowest that a search found in this cell.", "The band gap is indirect, from the zone-boundary point k = (0, 1, 0) to a point near k = (0.21, 0.92, 0.4). The least direct gap lies at a point near k = (0.67, 0, 0.08). Here k is in the reciprocal axes of the conventional cell."]}, "run_times": {"relaxation_and_ground_state": ["r²SCAN+U single point, 12 runs (22 atoms, spin-polarised): from 17 s to 35 s (both of those: 45 k-points, light settings) on 4 vCPUs (AMD EPYC), summing to 5.1 min.", "r²SCAN+U single point, 13 runs (spin-polarised): from 10 s (44 atoms, 3×3×3 k-mesh, light settings) to 35 s (22 atoms, 160 k-points) on 16 vCPUs (AMD EPYC), summing to 3.7 min.", "r²SCAN+U search for the lowest filling of the orbitals, 2 runs (22 atoms, 12 k-points, spin-polarised, light settings): 35 to 54 s each on 4 vCPUs (AMD EPYC).", "r²SCAN+U relaxation (22 atoms, 45 k-points, spin-polarised, 6 steps): 19 s on 16 vCPUs (AMD EPYC).", "r²SCAN+U single point with band energies, 3 runs (22 atoms, 160 k-points, spin-polarised): from 40 s (bands at 20 k-points) to 48 s (bands at 93 k-points) on 16 vCPUs (AMD EPYC), summing to 2.2 min.", "Together these used 2.1 vCPU-hours."]}}